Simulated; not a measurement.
{"formula": "Rh4Pd2Sn2B", "space_group": "I4/mmm", "property": "electric field gradients and quadrupole couplings", "method": {"name": "r²SCAN", "program": "our DFT code", "known_error": "In our tests on 74 crystals, 83 quadrupole couplings of various elements lay typically 10% from the measured ones, and within 25% four times in five, though small ones can be far off."}, "notes": ["The gradients are for atoms at rest. Vzz is the tensor's principal value of largest size. A coupling is the size of eQVzz/h, for the isotope's tabulated quadrupole moment Q (Stone, IAEA, INDC(NDS)-0833, 2021).", "Spin–orbit coupling is left out, which can move the gradients at and beside Sn. In our tests it moved some heavy elements' by next to nothing, and Bi's in Bi₂Se₃ by over half.", "The gradient at Pd is what is left of large parts that cancel. In our repeats of gradients over 0.3 × 10²¹ V/m² that passed our other checks, our DFT code's and VASP's sizes differed by over a quarter at 3 of 36 sites of Pd and 12 of 55 of Pt."], "caution": "Some of these results are doubtful; see the notes after them.", "structure": {"cell": {"a": 5.74, "c": 7.977}, "sites": [["Rh", "8h", 0.2522, 0.2522, 0], ["Pd", "4e", 0, 0, 0.2607], ["Sn", "4d", 0, 0.5, 0.25], ["B", "2a", 0, 0, 0]], "relaxed_in": "r²SCAN", "starting_structure": "a calculated one from the Alexandria database"}, "values": {"sites": {"Rh": {"Vzz_1e21_V_per_m2": -5.18, "asymmetry": 0.0}, "Pd": {"Vzz_1e21_V_per_m2": -4.44, "asymmetry": 0.0, "isotope": "105Pd", "quadrupole_coupling_size_MHz": 70.9, "highest_NQR_line_MHz": 21.3}, "Sn": {"Vzz_1e21_V_per_m2": -3.25, "asymmetry": 0.0}, "B": {"Vzz_1e21_V_per_m2": 0.63, "asymmetry": 0.0, "Vzz_axis": "along c (towards a neighbouring Pd)", "isotope": "11B", "quadrupole_coupling_size_MHz": 0.619, "highest_NQR_line_MHz": 0.31}}}, "ground_state": {"method": "r²SCAN", "program": "our DFT code", "energy_above_hull_meV_per_atom": 37, "magnetic_order": "none"}, "notes_on_the_results": {"notes": ["By Löwdin's projections, B's p orbital along the axis of Vzz holds 0.80 electrons, and the two across it 0.82 each on average. These counts move charge from anions to cations, so they compare only between sites with like neighbours, and to about 0.03 electron. In our tests an imbalance of under 0.2 electron followed the gradient poorly.", "At Rh, Pd and Sn, a coarser mesh of k-points may change the gradient by up to a quarter, or by 0.04 × 10²¹ V/m² where it is small."]}, "run_times": {"this_property": ["Our DFT code, r²SCAN single point with electric field gradients (9 atoms, 15×15×15 k-mesh): 19 s on 16 vCPUs (AMD EPYC).", "Our DFT code, r²SCAN single point with electric field gradients (9 atoms, 11×11×11 k-mesh): 27 s on 4 vCPUs (AMD EPYC).", "Our DFT code, r²SCAN single point (9 atoms, 9×9×9 k-mesh): 25 s on 4 vCPUs (AMD EPYC).", "Together these used 8.5 vCPU-minutes."]}}